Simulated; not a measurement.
{"formula": "Sr2ZrF8", "space_group": "I-42m", "property": "effective masses", "method": {"name": "r²SCAN without spin–orbit coupling or phonons, as the bare bands' conductivity masses, averaged over each edge's carriers at 300 K", "program": "The DFT code and BoltzTraP2 26.3.1"}, "notes": ["A carrier's mass is the harmonic mean over directions.", "The distance to the next band is the least at one k-point, among the states within 0.1 eV of the edge.", "A density-of-states mass gives the effective density of states at 300 K, and can lie under the conductivity mass where a band isn't parabolic.", "Coordinates of k are in the reciprocal axes of the conventional cell.", "The remaining notes are on the crystal's structure and ground state.", "The gap of a halide in r²SCAN is typically 25 to 35% too narrow, by our tests."], "caution": "Some of these results are doubtful; see the notes after them.", "values": {"electron_mass_mₑ": 7.9, "electron_masses_by_direction_mₑ": {"in the ab plane": 8.4, "along c": 7.2}, "electron_density_of_states_mass_mₑ": 5.7, "effective_density_of_conduction_states_at_300_K_per_cm3": 3.5e+20, "conduction_bottom_at": "zone-boundary point k = (0, 0, 1)", "distance_to_the_next_conduction_band_eV": 0.53, "hole_mass_mₑ": 7.2, "hole_masses_by_direction_mₑ": {"in the ab plane": 8.5, "along c": 5.5}, "hole_density_of_states_mass_mₑ": 16, "effective_density_of_valence_states_at_300_K_per_cm3": 1.6e+21, "valence_top_at": "near k = (0.31, 0.31, 0)", "distance_to_the_next_valence_band_eV": 0.0}, "structure": {"cell": {"a": 5.42, "c": 11.668}, "sites": [["Sr", "4e", 0, 0, 0.3318], ["Zr", "2a", 0, 0, 0], ["F", "8i", 0.1708, 0.1708, 0.1572], ["F", "8i", 0.2473, 0.2473, 0.4493]], "relaxed_in": "r²SCAN", "starting_structure": "a calculated one, made by putting other elements into a structure from the Materials Project or the Crystallography Open Database and relaxing it with the learned potential PET-OMat"}, "ground_state": {"method": "r²SCAN", "program": "dft", "energy_above_hull_meV_per_atom": 62, "magnetic_order": "none"}, "notes_on_the_results": {"on_the_method": {"known_error": "We have no test on bands as narrow as its electrons' and holes', whose masses depend strongly on the functional, and whose real carriers often hop as small polarons."}}, "run_times": {"this_property": ["r²SCAN single point with band energies, 3 runs (11 atoms, 75 k-points): from 7 s (bands at 1 k-point) to 15 s (bands at 38 k-points) on 4 vCPUs (AMD EPYC), summing to 35 s.", "r²SCAN single point with band energies, 3 runs (11 atoms, 75 k-points): from 13 s (bands at 198 k-points) to 23 s (bands at 320 k-points) on 16 vCPUs (AMD EPYC), summing to 56 s.", "BoltzTraP2, band interpolation and Boltzmann transport (11 atoms, 8 bands, 248 irreducible k-points): 9 s on 4 vCPUs (Intel Xeon).", "Together these used 18 vCPU-minutes."]}}